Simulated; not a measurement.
{"formula": "DyMoC2", "space_group": "Pnma", "property": "Bader charges", "method": {"name": "r²SCAN, with Bader's analysis of the density", "program": "our DFT code", "known_error": "In our tests on ten compounds of lanthanides with 4f in the core, our DFT code's charge on the lanthanide was 0.03 to 0.08 e higher than VASP's, and no other element's differed by more."}, "notes": ["A Bader charge is not an oxidation state: in a salt it's usually smaller, and in an alloy it also counts how the atoms share the space.", "Our own script averages the atoms' charges, and gives any maximum of the density on a bond between two like atoms of a non-metal or metalloid to those atoms.", "Electrons between the atoms, as in an electride, count as an atom's unless the density has a maximum there.", "The remaining notes are on the crystal's structure and ground state.", "Dy is calculated as trivalent, with its 4f electrons held in the core, so their moment and levels are left out. Its PAW file is pslibrary's, regenerated with an added f projector that was set by agreement with VASP."], "structure": {"cell": {"a": 5.696, "b": 3.385, "c": 10.751}, "sites": [["Dy", "4c", 0.0872, 0.25, 0.1378], ["Mo", "4c", 0.401, 0.25, 0.8898], ["C", "4c", 0.1577, 0.25, 0.7527], ["C", "4c", 0.222, 0.25, 0.4828]], "relaxed_in": "r²SCAN", "starting_structure": "a calculated one from the Materials Project"}, "values": {"mean_charges_e": {"Dy": 1.73, "Mo": 1.42, "C": -1.58}, "mean_basin_volumes_Å3": {"Dy": 13.8, "Mo": 12.5, "C": 12.8}}, "ground_state": {"method": "r²SCAN", "program": "our DFT code", "energy_above_hull_meV_per_atom": 21, "magnetic_order_without_4f_moments": "none"}, "run_times": {"this_property": ["Our DFT code, r²SCAN single point with Bader charges (16 atoms, 448 k-points): 23 s on 16 vCPUs (AMD EPYC)."]}}